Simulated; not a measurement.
{"formula": "Ba2LaNbO6", "space_group": "P2_1/c", "property": "effective masses", "method": {"name": "r²SCAN without spin–orbit coupling or phonons, as the bare bands' conductivity masses, averaged over each edge's carriers at 300 K", "program": "The DFT code and BoltzTraP2 26.3.1", "known_error": "We have no test on bands as narrow as its holes', whose masses depend strongly on the functional, and whose real carriers often hop as small polarons, while in our tests the electrons' masses of 12 semiconductors were 8% off HSE06's."}, "notes": ["A carrier's mass is the harmonic mean over directions.", "The distance to the next band is the least at one k-point, among the states within 0.1 eV of the edge.", "Coordinates of k are in the reciprocal axes of the conventional cell.", "The remaining notes are on the crystal's structure and ground state.", "In a wide-gap oxide of Ti, V, Nb, Ta, Mo or W, the gap in r²SCAN is typically 0 to 15% below the measured edge of absorption, by our tests."], "caution": "Some of these results are doubtful; see the notes after them.", "structure": {"cell": {"a": 6.163, "b": 6.097, "c": 10.537, "beta": 125.14}, "sites": [["Ba", "4e", 0.2585, 0.0098, 0.7519], ["La", "2a", 0, 0, 0], ["Nb", "2d", 0.5, 0, 0.5], ["O", "4e", 0.2022, 0.0065, 0.2736], ["O", "4e", 0.3017, 0.7186, 0.0389], ["O", "4e", 0.3266, 0.2433, 0.5395]], "relaxed_in": "r²SCAN", "starting_structure": "a calculated one from the Alexandria database"}, "values": {"electron_mass_mₑ": 0.88, "electron_masses_by_direction_mₑ": {"along b": 0.6, "at 5° from a": 0.67, "at 5° from the normal to the ab plane": 4.2}, "electron_density_of_states_mass_mₑ": 1.2, "effective_density_of_conduction_states_at_300_K_per_cm3": 3.3e+19, "conduction_bottom_at": "Γ", "distance_to_the_next_conduction_band_eV": 0.0, "hole_mass_mₑ": 3.5, "hole_masses_by_direction_mₑ": {"at 4° from c": 3.0, "at 4° from the normal to the bc plane": 3.1, "along b": 5.0}, "hole_density_of_states_mass_mₑ": 9.2, "effective_density_of_valence_states_at_300_K_per_cm3": 6.9e+20, "valence_top_at": "near k = (0.39, 0.34, −0.3)", "distance_to_the_next_valence_band_eV": 0.0}, "ground_state": {"method": "r²SCAN", "program": "dft", "energy_above_hull_meV_per_atom": 0, "magnetic_order": "none"}, "notes_on_the_results": {"notes": ["A check of the slopes at some points suggests that the interpolation makes the holes about 11% too heavy."]}, "run_times": {"this_property": ["r²SCAN single point with band energies, 6 runs (20 atoms, 36 k-points): from 12 s (bands at 53 k-points) to 29 s (bands at 320 k-points) on 16 vCPUs (AMD EPYC), summing to 2.0 min.", "r²SCAN single point with band energies (20 atoms, 36 k-points, bands at 1 k-point): 11 s on 4 vCPUs (AMD EPYC).", "BoltzTraP2, band interpolation and Boltzmann transport (20 atoms, 14 bands, 629 irreducible k-points): 28 s on 4 vCPUs (AMD EPYC).", "Together these used 35 vCPU-minutes."]}}